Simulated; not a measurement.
{"material": "amorphous SiO₂/largely crystalline HfO₂ with an oxide layer of B, at 10.9×10¹⁴ cations/cm²", "family": "thinner and thicker dipole layers between amorphous silica and largely crystalline hafnia", "design": {"dopant": "B", "codopant": null, "share": 50, "cations": 12}, "added_cations_1e14_per_cm2": {"B": 10.88}, "method": "Learned potentials made this structure. NEP89 quenched the two films, and PET-MAD relaxed them, and then, with every mass set to 25 u, melted the middle of the stack at 5000 K, held it at 3200 K for 4.5 ps, cooled it to 1400 K in 9 ps and then to 100 K, and relaxed it. r²SCAN at 500 eV (PAW, Γ point, dipole correction) then relaxed it for up to 12 steps, towards 0.12 eV/Å. Atoms tagged 0 stayed where the potentials put them, and those tagged 2 moved as one body. The undoped stacks' and crystalline oxides' values were calculated beforehand in the DFT code, with the same PAW files. A threshold shift is the vacuum step of a blank, which is the same stack with a layer of HfO₂, less this stack's. The blank's layer has as many cations as this one. What HSE06 adds to the blank is taken from a blank with eight. No cell was tested for whether bonds still join the silica to the hafnia.", "check_against_measurements": "At this dose the method failed its check. With La, Al and Y, mean shifts from the blank were 0.37 V off, where predicting no shift gives 0.29, though the three came out in the measured order. From the stack with no layer, which wasn't the check's zero, they were 0.20 V off. The measured values were interpolated or scaled from other doses, and the other elements and quantities are unchecked at this one. No measured shift was compared for B.", "limits": "There is no silicon channel, gate metal or fixed charge, and the layer was put at the interface by hand. The potentials have no explicit long-range electrostatics. PET-MAD's energies favour large dipoles more than r²SCAN's do, so it probably exaggerates differences between layers. The slab's free faces can set its gap. The melt's height is fixed by an assumed volume for each oxide, which the added thickness mostly repeats.", "note": "This is one small glass. Its step scatters from glass to glass by 0.6 to 1.2 V, depending on the layer, so only the mean of many is a prediction. A state's shares are as the DFT code divides it among the atoms, and another division would give other shares.", "zero_of_the_shifts": "The blank only adds HfO₂ to HfO₂, which should shift nothing, yet its vacuum step lies 0.41 ± 0.05 V from that of the stack with no layer, for an unknown cause. So the zero of these shifts is unsure by about that much, and those from the blank were mostly more negative than the measured ones. This layer's mean shift is negative from the blank and positive from the stack with no layer, so the calculation doesn't show which way it moves a threshold.", "threshold_shift_of_all_cells_V": {"mean": -0.184, "standard_error": 0.105, "cells": 127, "mean_from_the_stack_with_no_layer": 0.22}, "r2SCAN": {"vacuum_step_hafnia_less_silica_eV": -2.606, "slab_gap_eV": 3.818, "highest_filled_state_shares": {"O": 0.96, "Si": 0.03, "Hf": 0.0, "B": 0.0}, "lowest_empty_state_shares": {"O": 0.4, "Si": 0.0, "Hf": 0.6, "B": 0.0}, "threshold_shift_V": 1.154, "largest_force_left_eV_per_angstrom": 0.233, "dopants": {"B": {"effective_coordination_number": 2.97, "oxygen_bond_angstrom": 1.368, "share_of_its_oxygens_on_Si": 0.18, "share_of_its_oxygens_on_Hf": 0.57}}, "Si_O_Si_bridges": 45, "oxygens_on_one_Si": 6, "O_O_bonds": 0}, "structure_from_the_learned_potentials": {"cell_angstrom": [10.5, 10.5, 30.0], "elements": "O Si O Si O O Si Si O Si O Si O O O O Si O O O O Si Si O O O Si O O O O O Si O O O O Si O O O O Si O O Si Si Si O O O Si O O Si O O O O O O Si Si O O O O O Si Si Si Si O O O O O Hf O Hf O Hf O O O O Hf O O O Hf O O O Hf Hf O O O O O Hf O O O Hf O O O O O Hf Hf Hf Hf Hf Hf O O Hf O O O O Hf Hf O Hf O O Hf O Hf O O O O Hf Hf Hf O O O O O O O O O B O O O O B B B B B O B B O O O O B B B O O O O B", "tags": "110001111000001110101000011001101010100010010100000011001001111111111100121211121111221212211211111221221222122112122122212212122222111122121211111111111111111111111111111111", "positions_angstrom": [[2.648, 0.159, 13.134], [7.017, 2.364, 11.362], [5.775, 4.204, 5.691], [0.482, 7.724, 6.334], [7.397, 4.171, 7.701], [2.753, 3.861, 10.184], [5.478, 0.023, 10.908], [3.317, 9.326, 12.501], [6.805, 3.677, 12.239], [7.151, 4.893, 6.254], [1.87, 5.605, 8.57], [2.647, 4.184, 8.58], [4.549, 8.046, 6.592], [10.038, 4.964, 7.566], [7.051, 2.705, 9.781], [7.44, 7.705, 9.92], [5.968, 6.981, 10.034], [0.224, 9.252, 5.79], [4.652, 7.917, 10.242], [6.677, 8.81, 7.705], [5.713, 1.459, 11.571], [1.114, 0.074, 6.243], [10.056, 5.0, 5.935], [2.691, 8.866, 8.496], [0.391, 0.531, 7.611], [0.952, 4.811, 12.066], [2.47, 4.278, 11.753], [0.072, 7.45, 7.91], [1.223, 1.496, 5.462], [10.181, 5.942, 10.049], [0.504, 1.54, 12.34], [8.544, 4.627, 5.43], [3.517, 9.035, 9.851], [0.797, 4.043, 5.454], [2.716, 2.908, 12.606], [3.434, 2.932, 5.746], [6.85, 10.142, 10.095], [5.918, 7.465, 7.223], [4.088, 4.281, 7.845], [10.306, 6.548, 5.452], [5.029, 5.108, 15.43], [8.363, 1.619, 7.796], [0.286, 5.98, 8.591], [9.841, 3.391, 10.712], [2.669, 10.062, 6.296], [7.205, 5.223, 12.319], [9.507, 0.617, 8.418], [7.537, 9.067, 9.051], [5.611, 6.534, 8.516], [2.092, 7.518, 6.282], [8.942, 9.605, 8.523], [4.738, 3.371, 6.648], [8.368, 1.611, 11.866], [9.99, 0.993, 9.912], [7.131, 2.637, 8.186], [1.788, 3.089, 7.708], [8.79, 5.419, 12.076], [5.706, 2.26, 7.419], [6.842, 6.506, 6.286], [5.652, 7.554, 14.81], [4.315, 10.459, 9.766], [9.853, 1.855, 11.254], [6.286, 6.105, 15.175], [6.211, 5.954, 11.244], [3.314, 5.645, 12.135], [3.202, 7.87, 13.23], [4.896, 9.643, 12.161], [2.502, 9.084, 11.093], [1.892, 1.616, 13.227], [10.06, 4.889, 11.262], [1.808, 2.898, 6.07], [3.081, 8.616, 6.93], [8.697, 5.473, 20.805], [1.99, 8.976, 24.566], [0.191, 3.781, 19.734], [5.49, 8.973, 24.562], [5.566, 7.93, 20.622], [0.216, 9.319, 20.093], [1.152, 5.373, 18.416], [3.741, 2.576, 24.128], [1.732, 0.063, 20.925], [3.86, 3.943, 20.343], [8.568, 2.549, 20.626], [2.553, 2.461, 20.382], [3.743, 4.045, 22.737], [7.242, 4.044, 22.746], [3.494, 7.38, 20.619], [1.999, 6.532, 24.51], [9.142, 8.735, 17.342], [0.24, 4.048, 22.749], [7.24, 2.571, 24.132], [2.884, 1.077, 18.046], [5.444, 0.103, 20.958], [8.99, 6.532, 24.517], [3.58, 0.679, 20.157], [1.192, 1.368, 16.641], [7.114, 10.287, 15.808], [3.57, 9.2, 19.609], [0.396, 7.855, 18.66], [1.994, 3.724, 24.558], [7.244, 1.319, 22.546], [5.435, 8.935, 18.776], [3.748, 6.574, 22.551], [0.233, 1.322, 22.551], [3.219, 5.874, 16.737], [5.493, 5.163, 23.034], [0.238, 9.294, 22.752], [7.243, 6.572, 22.555], [2.985, 5.898, 14.446], [3.739, 9.294, 22.745], [8.988, 3.723, 24.566], [7.494, 7.302, 20.597], [0.341, 6.211, 20.026], [3.742, 7.825, 24.138], [0.091, 1.888, 20.445], [0.24, 7.827, 24.145], [8.99, 5.164, 23.041], [3.868, 6.642, 18.861], [5.492, 1.28, 24.498], [7.24, 7.824, 24.142], [3.739, 1.319, 22.546], [9.132, 0.12, 20.939], [7.242, 9.291, 22.747], [5.492, 6.53, 24.511], [8.442, 0.012, 17.211], [0.239, 2.576, 24.136], [9.824, 0.969, 16.299], [5.491, 10.408, 23.029], [0.242, 6.574, 22.56], [8.988, 8.975, 24.57], [1.989, 10.411, 23.034], [5.488, 3.722, 24.558], [7.193, 0.933, 20.278], [7.313, 6.192, 16.408], [5.569, 5.157, 20.939], [9.315, 7.968, 20.632], [1.988, 1.284, 24.502], [8.989, 10.411, 23.035], [7.253, 4.034, 20.303], [1.993, 5.164, 23.036], [5.688, 2.645, 20.29], [8.986, 1.281, 24.509], [1.547, 7.818, 20.739], [2.326, 5.353, 20.885], [7.044, 6.867, 18.685], [4.996, 9.788, 14.953], [5.06, 0.522, 18.458], [0.1, 0.582, 18.925], [5.122, 8.452, 16.928], [5.253, 8.581, 15.588], [7.295, 9.704, 19.142], [0.957, 3.116, 17.552], [1.659, 1.861, 14.802], [7.444, 4.033, 18.362], [7.263, 2.881, 17.679], [4.172, 1.18, 17.615], [3.635, 5.597, 17.995], [9.985, 7.619, 17.533], [3.184, 6.487, 13.228], [4.546, 1.954, 16.574], [1.086, 8.634, 16.232], [3.738, 5.598, 15.528], [5.88, 1.492, 14.707], [0.423, 7.547, 16.297], [9.226, 6.406, 17.83], [7.032, 5.692, 13.832], [5.732, 2.16, 15.887], [7.854, 6.466, 17.622], [0.799, 4.063, 18.486], [1.656, 9.747, 16.253], [7.592, 1.659, 18.28], [6.751, 2.892, 16.416], [3.88, 4.33, 18.449], [6.019, 0.172, 15.087]]}, "structure_after_r2SCAN": {"cell_angstrom": [10.5, 10.5, 30.0], "elements": "O Si O Si O O Si Si O Si O Si O O O O Si O O O O Si Si O O O Si O O O O O Si O O O O Si O O O O Si O O Si Si Si O O O Si O O Si O O O O O O Si Si O O O O O Si Si Si Si O O O O O Hf O Hf O Hf O O O O Hf O O O Hf O O O Hf Hf O O O O O Hf O O O Hf O O O O O Hf Hf Hf Hf Hf Hf O O Hf O O O O Hf Hf O Hf O O Hf O Hf O O O O Hf Hf Hf O O O O O O O O O B O O O O B B B B B O B B O O O O B B B O O O O B", "tags": "110001111000001110101000011001101010100010010100000011001001111111111100121211121111221212211211111221221222122112122122212212122222111122121211111111111111111111111111111111", "positions_angstrom": [[2.588, 0.275, 13.113], [6.983, 2.408, 11.361], [5.775, 4.204, 5.691], [0.482, 7.724, 6.334], [7.397, 4.171, 7.701], [2.725, 3.881, 10.195], [5.474, 0.057, 10.885], [3.271, 9.439, 12.483], [6.759, 3.714, 12.25], [7.151, 4.893, 6.254], [1.87, 5.605, 8.57], [2.647, 4.184, 8.58], [4.549, 8.046, 6.592], [10.038, 4.964, 7.566], [7.035, 2.729, 9.78], [7.429, 7.709, 9.924], [5.945, 7.009, 10.03], [0.224, 9.252, 5.79], [4.646, 7.965, 10.234], [6.677, 8.81, 7.705], [5.693, 1.488, 11.565], [1.114, 0.074, 6.243], [10.056, 5.0, 5.935], [2.691, 8.866, 8.496], [0.391, 0.531, 7.611], [0.878, 4.85, 12.055], [2.406, 4.357, 11.735], [0.072, 7.45, 7.91], [1.223, 1.496, 5.462], [10.139, 5.974, 10.04], [0.462, 1.638, 12.303], [8.544, 4.627, 5.43], [3.516, 9.085, 9.836], [0.797, 4.043, 5.454], [2.67, 3.021, 12.642], [3.434, 2.932, 5.746], [6.849, 10.148, 10.097], [5.918, 7.465, 7.223], [4.088, 4.281, 7.845], [10.306, 6.548, 5.452], [4.733, 5.434, 15.468], [8.363, 1.619, 7.796], [0.286, 5.98, 8.591], [9.744, 3.455, 10.702], [2.669, 10.062, 6.296], [7.122, 5.268, 12.348], [9.507, 0.617, 8.418], [7.537, 9.067, 9.051], [5.611, 6.534, 8.516], [2.092, 7.518, 6.282], [8.942, 9.605, 8.523], [4.738, 3.371, 6.648], [8.329, 1.656, 11.878], [9.961, 1.031, 9.91], [7.131, 2.637, 8.186], [1.788, 3.089, 7.708], [8.715, 5.473, 12.119], [5.706, 2.26, 7.419], [6.842, 6.506, 6.286], [5.629, 7.802, 14.754], [4.325, 10.5, 9.733], [9.795, 1.917, 11.229], [6.066, 6.292, 15.144], [6.153, 5.986, 11.251], [3.218, 5.762, 12.073], [3.129, 7.98, 13.205], [4.856, 9.708, 12.147], [2.488, 9.192, 11.066], [1.828, 1.722, 13.195], [9.977, 4.946, 11.266], [1.808, 2.898, 6.07], [3.081, 8.616, 6.93], [7.979, 5.625, 20.802], [1.246, 9.147, 24.537], [-0.531, 3.936, 19.59], [4.746, 9.145, 24.532], [4.764, 8.011, 20.629], [-0.486, 9.492, 20.114], [0.542, 5.559, 18.379], [2.997, 2.748, 24.099], [1.007, 0.229, 20.895], [3.14, 4.051, 20.342], [7.839, 2.693, 20.609], [1.796, 2.58, 20.318], [2.999, 4.217, 22.708], [6.498, 4.216, 22.717], [2.733, 7.487, 20.582], [1.255, 6.704, 24.481], [8.497, 8.972, 17.433], [-0.504, 4.22, 22.72], [6.496, 2.743, 24.103], [2.395, 1.283, 18.004], [4.676, 0.278, 20.964], [8.246, 6.703, 24.488], [2.865, 0.794, 20.099], [0.798, 1.587, 16.534], [6.68, 10.597, 15.77], [2.822, 9.34, 19.562], [-0.139, 8.15, 18.634], [1.25, 3.896, 24.528], [6.5, 1.491, 22.517], [4.652, 8.923, 18.701], [3.004, 6.745, 22.522], [-0.511, 1.494, 22.522], [2.754, 5.981, 16.64], [4.749, 5.334, 23.005], [-0.506, 9.466, 22.723], [6.499, 6.744, 22.526], [2.704, 6.006, 14.344], [2.995, 9.465, 22.716], [8.244, 3.894, 24.536], [6.755, 7.595, 20.556], [-0.451, 6.397, 19.927], [2.998, 7.996, 24.109], [-0.65, 2.082, 20.388], [-0.504, 7.999, 24.116], [8.246, 5.335, 23.012], [3.272, 6.934, 18.736], [4.748, 1.451, 24.469], [6.496, 7.996, 24.113], [2.995, 1.49, 22.517], [8.398, 0.262, 20.908], [6.498, 9.463, 22.718], [4.748, 6.701, 24.482], [8.078, 0.322, 17.11], [-0.505, 2.747, 24.107], [9.45, 1.146, 16.096], [4.747, 10.579, 23.0], [-0.502, 6.746, 22.531], [8.244, 9.146, 24.541], [1.245, 10.582, 23.005], [4.744, 3.893, 24.529], [6.443, 1.006, 20.236], [7.037, 6.324, 16.431], [4.806, 5.258, 20.934], [8.661, 8.085, 20.586], [1.244, 1.455, 24.473], [8.245, 10.583, 23.006], [6.537, 4.19, 20.292], [1.249, 5.336, 23.006], [4.981, 2.764, 20.192], [8.242, 1.452, 24.48], [0.812, 7.959, 20.769], [1.647, 5.499, 20.839], [6.395, 6.868, 18.711], [4.632, 9.913, 14.871], [4.512, 0.527, 18.426], [-0.682, 0.771, 18.868], [4.657, 8.526, 16.789], [4.977, 8.723, 15.494], [6.493, 9.562, 19.435], [0.434, 3.299, 17.467], [1.487, 1.971, 14.767], [6.859, 4.116, 18.366], [6.727, 2.981, 17.668], [3.714, 1.318, 17.615], [3.064, 5.817, 17.943], [9.401, 7.9, 17.586], [3.028, 6.606, 13.154], [4.156, 2.16, 16.665], [0.508, 8.824, 16.244], [3.402, 5.796, 15.478], [5.303, 1.689, 14.668], [-0.256, 7.798, 16.296], [8.692, 6.67, 18.069], [6.828, 5.738, 13.855], [5.278, 2.33, 15.868], [7.332, 6.591, 17.717], [0.191, 4.248, 18.398], [1.15, 9.898, 16.296], [6.995, 1.724, 18.264], [6.356, 3.001, 16.355], [3.232, 4.583, 18.502], [5.572, 0.379, 15.024]]}, "run_times": ["melt and quench of 2 cells with the learned potential PET-MAD, 64 runs (174 atoms): 2,327 to 4,877 s each on 4 vCPUs (AMD EPYC, Intel Xeon).", "r²SCAN relaxation, 128 runs (174 atoms): 106 to 581 s each on 16 vCPUs (AMD EPYC, Intel Xeon).", "HSE06 single point, 4 runs (174 atoms): 406 to 969 s each on 16 vCPUs (AMD EPYC, Intel Xeon)."]}